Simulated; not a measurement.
{"formula": "Sc5InAl4", "space_group": "P4/mmm", "property": "orbital make-up of the electronic states", "method": {"name": "r²SCAN, with Löwdin's projections of the states", "program": "our DFT code", "known_error": "In our tests on 61 crystals, our DFT code and VASP agreed within 0.05 eV on a centre and 1 point on a share nine times in ten, but another choice of orbitals often changes a share by 10 to 60% of itself, and typically moves a centre by 0.1 eV, or by 0.3 for an early metal's d and 0.7 for a metal's p."}, "notes": ["Our DFT code projects the states on free atoms' orbitals, made orthogonal by Löwdin's method, and our own script averages over energy, so counts and shares are approximate.", "A shell's centre is the mean energy of the middle 80% of its filled states, over all its element's atoms, and its marks are the means around their 10% and 90% points. Its count includes its share of the bonds, so a formally empty shell has one too.", "Energies are from the Fermi level, and states are counted down to −17 eV. A shell may have gaps between its marks, so its centre is a mean and needn't be a level. Weight in a distant band can pull a mark far out, and the centre too.", "Densities of states are of both spins, and are converged to about 5%, except beside narrow peaks and in dips. Those at the Fermi level are averaged over about 0.1 eV, so beside a steep edge they take in its tail.", "The rest of the states lies in shells that aren't named, such as most elements' outer s, or in no orbital, as between the atoms. Most metals' empty p shells aren't projected on, so their neighbours' counts and shares take in part of that weight.", "The d shell of Sc is wide enough to take in part of the neighbours' states, so its weight in the filled states and at the Fermi level can be too high.", "These states are calculated without spin–orbit coupling, which would split In 5p."], "structure": {"cell": {"a": 3.384, "c": 17.275}, "sites": [["Sc", "1a", 0, 0, 0], ["Sc", "2g", 0, 0, 0.1931], ["Sc", "2g", 0, 0, 0.3897], ["In", "1d", 0.5, 0.5, 0.5], ["Al", "2h", 0.5, 0.5, 0.0964], ["Al", "2h", 0.5, 0.5, 0.2908]], "relaxed_in": "r²SCAN", "starting_structure": "a calculated one from the Alexandria database"}, "values": {"filled_shells": {"Sc 3d": {"electrons_per_atom": 2.0, "centre_eV": -1.88, "lower_mark_eV": -5.0, "upper_mark_eV": -0.3}, "In 5s": {"electrons_per_atom": 1.2, "centre_eV": -6.23, "lower_mark_eV": -8.2, "upper_mark_eV": -3.3}, "In 5p": {"electrons_per_atom": 2.4, "centre_eV": -2.82, "lower_mark_eV": -6.4, "upper_mark_eV": -1.0}, "Al 3p": {"electrons_per_atom": 2.4, "centre_eV": -2.77, "lower_mark_eV": -5.9, "upper_mark_eV": -1.1}}, "states_at_the_fermi_level_per_eV_per_atom": 0.39, "mean_states_per_eV_per_atom_in_ranges_from_the_fermi_level": {"−1.5 to 0 eV": 0.48, "−0.3 to 0 eV": 0.4, "0 to 0.3 eV": 0.47, "0 to 1.5 eV": 1.11}, "shares_at_the_fermi_level_percent": {"Sc 3d": 75, "Al 3p": 10, "In 5p": 3, "In 5s": 1, "the rest": 12}, "states_at_the_fermi_level_per_eV_per_atom_of_its_element": {"Sc 3d": 0.59, "In 5s": 0.038, "In 5p": 0.11, "Al 3p": 0.095}}, "ground_state": {"method": "r²SCAN", "program": "our DFT code", "energy_above_hull_meV_per_atom": 20, "magnetic_order": "none"}, "notes_on_the_results": {"notes": ["Within 1.5 eV of the Fermi level the density of states, per eV and atom and averaged over about 0.1 eV, is highest (1.46) at +1.15 eV. Within 1.5 eV of the Fermi level it is lowest (0.39) at the Fermi level."]}, "run_times": {"this_property": ["Our DFT code, r²SCAN single point with density of states (10 atoms, 363 k-points, 1,444-point k-mesh for the density of states): 13 s on 16 vCPUs (AMD EPYC)."]}}